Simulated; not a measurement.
{"formula": "Sc3As2Te", "space_group": "I4/mmm", "property": "electron–phonon coupling and superconductivity", "method": {"name": "Harmonic phonons and their coupling to the electrons by linear response in PBEsol, with spin–orbit coupling, and then the isotropic Eliashberg equations, with an assumed μ* of 0.13, the conventional value (arXiv:cond-mat/9604124), which we take at the phonons' root mean square energy", "program": "dft", "known_error": "In our tests on 11 heavy superconductors it gave 0.4 to 3.4 times the measured transition temperatures, and typically 0.8 times."}, "notes": ["The mesh of phonons stands for a supercell 12 Å wide. The electrons' smearing of 0.4 eV, with which the phonons were calculated, can hide a weak charge-density wave. For the sums over the Fermi surface, the phonons and their coupling were interpolated onto a much denser mesh.", "A transition temperature of zero means that none was found down to 0.1 K.", "It's in PBEsol since we don't run r²SCAN's linear response with spin–orbit coupling."], "caution": "Some of these results are doubtful; see the notes after them.", "structure": {"cell": {"a": 3.979, "c": 16.777}, "sites": [["Sc", "2a", 0, 0, 0], ["Sc", "4e", 0, 0, 0.3234], ["As", "4e", 0, 0, 0.1644], ["Te", "2b", 0, 0, 0.5]], "relaxed_in": "r²SCAN", "starting_structure": "a calculated one from the Alexandria database"}, "values": {"electron_phonon_coupling_lambda": 0.24, "lambda_by_the_element_that_moves": {"Sc": 0.12, "As": 0.07, "Te": 0.04}, "three_lowest_branches_share_of_lambda_percent": 20, "most_strongly_coupled_share_of_the_zone_that_gives_half_of_lambda_percent": 42, "superconducting_temperature_K": 0.0, "superconducting_temperature_at_other_mu_star_K": {"0.10": 0, "0.16": 0}, "superconducting_temperature_anisotropic_K": 0.0, "sommerfeld_coefficient_with_phonon_enhancement_mJ_per_K2_per_mol_of_formula_units": 5.5, "states_of_both_spins_at_fermi_level_per_eV_per_atom": 0.31, "plasma_energy_eV": 4.0, "root_mean_square_fermi_speed_1e6_m_per_s": 0.64, "coupling_weighted_logarithmic_mean_phonon_energy_meV": 19, "coupling_weighted_root_mean_square_phonon_energy_meV": 22, "lambda_times_mean_square_phonon_energy_meV2": 120, "phonon_energy_below_which_half_of_lambda_lies_meV": 22, "highest_phonon_energy_meV": 35}, "ground_state": {"method": "r²SCAN", "program": "dft", "energy_above_hull_meV_per_atom": 89, "magnetic_order": "none"}, "notes_on_the_results": {"notes": ["The values aren't for the structure given, but for the one to which it relaxes again in PBEsol without spin–orbit coupling, where its volume is 3.6% smaller.", "With an eighth of the points on the mesh for the Fermi surface, λ comes out within 1%. The full mesh's density of states is within 3% of the converged one. The phonons' own mesh wasn't refined. The phonons were calculated directly at none of the wavevectors that would double the primitive cell, so an instability there could be missed.", "The remaining notes are on the crystal's structure and ground state.", "The crystal lies 89 meV per atom above another structure of this formula, one built by analogy with a form of Sc₃P₂Te, in space group P6_3/mmc."]}, "run_times": {"this_property": ["PBEsol single point, 2 runs (6 atoms): 2 s (64 k-points) and 5 s (675 k-points) on 4 vCPUs (AMD EPYC 9R45).", "PBEsol relaxation (6 atoms, 400 k-points, 6 steps): 8 s on 4 vCPUs (Intel Xeon 6975P-C).", "PBEsol+SOC DFPT electron–phonon coupling with its ground state, Boltzmann resistivity and Eliashberg equations (6 atoms, 243 k-points, 9-point q-mesh, 9,000-point fine k- and q-mesh): 54 min on 60 vCPUs (Intel Xeon).", "Together these used 54 vCPU-hours."]}}